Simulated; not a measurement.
{"formula": "Ac2NiOsO8", "space_group": "P-1", "property": "magnetic ground state among collinear orders", "method": {"name": "r²SCAN+U (U = 2.4 eV on Ni)", "program": "dft", "known_error": "On oxides and halides with a U in our tests, it told rightly whether a magnet has a net moment or is an antiferromagnet in 158 of 184, missed measured ordered moments by 0.3 μB on average, and gave an order to 10 of 11 that really have none."}, "notes": ["The moments are spins alone, and a site's is that within a sphere whose radius is about 0.4 of its atom's shortest bond.", "A label such as O2 counts that element's sites, in the structure's order.", "The values with spin–orbit coupling rest on a further run, with no atom moved and the spins started along c. All the others leave it out.", "In our tests on oxides of divalent Mn or Ni, the gap in r²SCAN with a U was mostly too narrow, by up to 1.8 eV."], "caution": "Some of these results are doubtful; see the notes after them.", "structure": {"cell": {"a": 4.38, "b": 5.393, "c": 7.198, "alpha": 83.55, "beta": 87.02, "gamma": 83.4}, "sites": [["Ni", "1a", 0, 0, 0], ["Ac", "2i", 0.3045, 0.4809, 0.7612], ["Os", "1b", 0, 0, 0.5], ["O", "2i", 0.1896, 0.0156, 0.7302], ["O", "2i", 0.2043, 0.6808, 0.0566], ["O", "2i", 0.2125, 0.2476, 0.3773], ["O", "2i", 0.2962, 0.7514, 0.4413]], "relaxed_in": "r²SCAN+U (U = 2.4 eV on Ni)", "starting_structure": "a calculated one from the Alexandria database"}, "values": {"magnetic_order": "antiferromagnetic", "kind_of_order_is_decided_in_this_method": true, "net_moment_μB_per_formula_unit": 0.0, "site_moments_μB": {"Ni": [1.52, -1.52], "O2": [0.06, -0.06]}, "with_spin_orbit": {"sizes_of_spin_moments_μB": {"Ni": 1.51}}, "without_it_on_the_same_k_points": {"sizes_of_spin_moments_μB": {"Ni": 1.52}}, "list_of_orders": [{"order": "the ground state's order (spins opposed in all of the Ni–Ni pairs at 4.38 Å, all at 5.39 Å and all at 7.21 Å)", "energy_meV_per_magnetic_atom": -25}, {"order": "spins opposed in all of the Ni–Ni pairs at 4.38 Å, none at 5.39 Å and all at 7.21 Å", "energy_meV_per_magnetic_atom": -24}, {"order": "spins opposed in none of the Ni–Ni pairs at 4.38 Å, all at 5.39 Å and all at 7.21 Å", "energy_meV_per_magnetic_atom": -23}, {"order": "spins opposed in none of the Ni–Ni pairs at 4.38 Å, none at 5.39 Å and all at 7.21 Å", "energy_meV_per_magnetic_atom": -22}, {"order": "parallel spins", "energy_meV_per_magnetic_atom": 0}]}, "ground_state": {"method": "r²SCAN+U", "program": "dft", "energy_above_hull_meV_per_atom": 77}, "notes_on_the_results": {"notes": ["By their coarse meshes of k-points, the list's energies can be several meV off.", "Spins are opposed in all of the Ni–Ni pairs at 4.38 Å and in all at 5.39 Å. The spins form alternating (111) layers, 3.3 Å apart.", "This is the lowest state found from nine collinear starts. The list's distances and energies, per Ni, are from rougher runs with fewer k-points, on the structure relaxed from parallel spins. With the two compared states relaxed and with the full k-points, this state lies 27 meV per Ni below parallel spins. The list leaves out further states, from −5.5 up.", "The electrons with a U may settle in several states, and this is the lowest that a search found in this cell."]}}